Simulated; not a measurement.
{"formula": "MnTaS4", "space_group": "P2/m", "property": "electric field gradients and quadrupole couplings", "method": {"name": "r²SCAN+rVV10", "program": "dft", "known_error": "In our tests on 74 crystals, none a known magnet or with a U, 83 quadrupole couplings lay typically 10% from the measured ones, but small ones can be far off, and in four salts with nearly degenerate d orbitals Fe's Mössbauer splittings were mostly 1.6 to 3 times too large."}, "notes": ["The gradients are for atoms at rest. Vzz is the tensor's principal value of largest size. A coupling is the size of eQVzz/h, for the isotope's tabulated quadrupole moment Q (Stone, IAEA, INDC(NDS)-0833, 2021). A site's number counts its element's sites in the structure's order.", "Spin–orbit coupling is left out, which can move the gradients at and beside Ta. In our tests it moved some heavy elements' by next to nothing, and Bi's in Bi₂Se₃ by over half.", "The gradients are those of the magnetic state, whose order, uneven filling of the orbitals or slight distortion can give a site a gradient or an asymmetry that the structure's symmetry forbids. Where it makes a site's atoms differ, the largest is given. An NQR line leaves out the hyperfine field of that order, which would split it.", "The remaining notes are on the crystal's structure and ground state.", "Without a U, r²SCAN+rVV10 can turn an insulating sulfide or selenide with moments into a metal, as r²SCAN did GaV₄S₈ in our tests, though most such metals had no gap in HSE06 either.", "r²SCAN+rVV10 can give a metal moments that are too large, or that the real one lacks, and can choose the wrong order."], "caution": "Some of these results are doubtful; see the notes after them.", "structure": {"cell": {"a": 5.943, "b": 3.448, "c": 5.755, "beta": 90}, "sites": [["Mn", "1a", 0, 0, 0], ["Ta", "1e", 0.5, 0.5, 0], ["S", "2m", 0.3263, 0, 0.752], ["S", "2n", 0.1675, 0.5, 0.2396]], "relaxed_in": "r²SCAN+rVV10", "starting_structure": "a calculated one from the Alexandria database"}, "values": {"sites": {"Mn": {"Vzz_1e21_V_per_m2": 2.69, "asymmetry": 0.05, "Vzz_axis": "towards a neighbouring S", "isotope": "55Mn", "quadrupole_coupling_size_MHz": 21.4, "highest_NQR_line_MHz": 6.43}, "Ta": {"Vzz_1e21_V_per_m2": 14.9, "asymmetry": 0.85, "isotope": "181Ta", "quadrupole_coupling_size_MHz": 1142, "highest_NQR_line_MHz": 226}, "S1": {"Vzz_1e21_V_per_m2": 4.66, "asymmetry": 0.36, "isotope": "33S", "quadrupole_coupling_size_MHz": 7.83, "highest_NQR_line_MHz": 3.99}, "S2": {"Vzz_1e21_V_per_m2": -6.62, "asymmetry": 0.25, "isotope": "33S", "quadrupole_coupling_size_MHz": 11.1, "highest_NQR_line_MHz": 5.61}}}, "ground_state": {"method": "r²SCAN+rVV10", "program": "dft", "energy_above_hull_meV_per_atom": 27, "magnetic_order": "ferromagnetic"}, "notes_on_the_results": {"notes": ["By Löwdin's projections, Mn's d orbitals hold 5.38 electrons, and dxy + dx²−y² − (dxz + dyz)/2 − dz² is +0.07, with z along the axis of Vzz. These counts move charge from anions to cations, so they compare only between sites with like neighbours, and to about 0.03 electron. A positive imbalance makes Vzz more positive, but uneven p orbitals, which aren't counted, often outweigh it.", "At Ta, S1 and S2, a coarser mesh of k-points may change the gradient by up to a quarter, or by 0.04 × 10²¹ V/m² where it is small.", "Where the asymmetry is near 1, Vzz's sign and axis say little."]}, "run_times": {"this_property": ["r²SCAN+rVV10 single point with electric field gradients, 2 runs (6 atoms, spin-polarised): 41 s (1,568 k-points) and 1.7 min (3,360 k-points) on 16 vCPUs (AMD EPYC).", "r²SCAN+rVV10 single point (6 atoms, 720 k-points, spin-polarised): 27 s on 16 vCPUs (AMD EPYC).", "Together these used 45 vCPU-minutes."]}}